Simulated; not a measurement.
{"formula": "GaCrO3", "space_group": "C2/c", "property": "band gap", "method": {"name": "HSE06, without phonons or spin–orbit coupling", "program": "dft", "known_error": "In our tests on 44 magnetic insulators of 3d metals, HSE06 missed the measured gap, mostly an edge of absorption, by 0.7 eV on average, and was usually too wide."}, "notes": ["HSE06's band edges were sought on its k-mesh, at points where the ground state's bands lie at or near their edges, and where its own levels pointed to a narrower gap. So a place that symmetry doesn't fix is usually taken from those bands, and is only rough.", "Excitations within a partly filled d shell can absorb light far below this gap.", "Coordinates of k are in the reciprocal axes of the conventional cell.", "The remaining notes are on the crystal's structure and ground state.", "r²SCAN+U can choose the wrong magnetic order, or give one to a crystal that really has none."], "structure": {"cell": {"a": 9.476, "b": 8.717, "c": 5.172, "beta": 99.17}, "sites": [["Ga", "8f", 0.1884, 0.0956, 0.3023], ["Cr", "4e", 0, 0.4114, 0.25], ["Cr", "4e", 0, 0.765, 0.25], ["O", "8f", 0.1108, 0.4103, 0.6178], ["O", "8f", 0.1105, 0.2561, 0.1052], ["O", "8f", 0.1315, 0.0841, 0.6268]], "relaxed_in": "r²SCAN+U (U = 1 eV on Cr)", "starting_structure": "a calculated one from the Alexandria database"}, "values": {"band_gap_eV": 4.65, "gap_type": "indirect", "valence_top_at": "zone-boundary point k = (1, 0, −0.5)", "conduction_bottom_at": "near k = (0.16, 0, 0.39)", "least_direct_gap_eV": 4.76, "least_direct_gap_at": "near k = (0.18, 0, 0.29)", "sizes_of_the_largest_moments_within_atomic_spheres_μB": {"Cr": 2.46}}, "ground_state": {"method": "r²SCAN+U", "program": "dft", "energy_above_hull_meV_per_atom": 1, "band_gap_eV": 3.11, "magnetic_order": "antiferromagnetic"}, "run_times": {"this_property": ["HSE06 single point with band energies (20 atoms, 36 k-points, bands at 7 k-points, spin-polarised): 88 s on 16 vCPUs (AMD EPYC)."]}}